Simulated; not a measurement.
{"formula": "MoSi2", "space_group": "I4/mmm", "property": "relaxed structure and ground state", "method": {"name": "B3LYP", "program": "dft", "in_general": "The crystal is relaxed with density functional theory in a plane-wave PAW code, using B3LYP, a hybrid functional that was fitted to molecules, with a fifth of exact exchange, with spin. DFT starts from a learned potential's guess (PET-MAD or PET-OMat) where that lies near the starting structure, and from the starting structure too where the guess goes far. A few collinear magnetic orders are tried wherever a moment survives, and the relaxation keeps the starting symmetry unless such an order lowers it. All this is at 0 K, for perfectly ordered crystals, without zero-point energy, spin–orbit coupling, a Hubbard U or long-range dispersion forces. Here r²SCAN relaxes each crystal first and searches its magnetic orders. B3LYP then relaxes it again on a coarser k-mesh, and its energy is corrected to the usual mesh by the change that r²SCAN shows between the two. In HSE06, where we tested it, that leaves an error of about 2 meV per atom in an insulator, and up to 20 in a metal. Where both functionals give a crystal no moments and a gap of over 0.15 eV, and r²SCAN shows that the coarser mesh displaces its structure, that is corrected in the same way."}, "notes": ["B3LYP began from r²SCAN's result, and ran on a coarser k-mesh. Its energy is corrected to the usual mesh by the change that r²SCAN shows between the two, which in a metal leaves it uncertain by 5 to 20 meV per atom."], "structure": {"cell": {"a": 3.238, "c": 7.87}, "sites": [["Mo", "2a", 0, 0, 0], ["Si", "4e", 0, 0, 0.337]], "relaxed_in": "B3LYP", "starting_structure": "a measured one from the Crystallography Open Database", "before_relaxation": {"space_group": "I4/mmm", "cell": {"a": 3.2, "c": 7.861}, "sites": [["Mo", "2a", 0, 0, 0], ["Si", "4e", 0, 0, 0.333]]}}, "values": {"volume_Å3_per_atom": 13.75, "density_g_per_cm3": 6.12, "formation_energy_eV_per_atom": -0.215, "band_gap_eV": 0.0, "magnetic_order": "none"}, "measured": ["Measured at an unlisted temperature: a = 3.200 Å and c = 7.861 Å (Zeitschrift für Physikalische Chemie (Leipzig) 128, 39, 1927; COD 1010282). Cells that old were often given in kX units, and so may be 0.2% too short. The relaxed volume is 2.5% larger. In the measured cell, the relaxed fractional coordinates put every atom within 0.04 Å of its measured place."], "notes_on_the_results": {"notes": ["Relaxed MoSi₂: space group I4/mmm, 3 atoms in the primitive cell, 13.75 Å³ per atom, 6.12 g/cm³", "Neighbours: Mo has 10 Si (8 at 2.62 and 2 at 2.65 Å) and 4 Mo at 3.24 Å. Si has 5 Si (1 at 2.57 and 4 at 2.67 Å) and 5 Mo (4 at 2.62 and 1 at 2.65 Å).", "Formation energy: −0.215 eV per atom, from bcc Mo (space group Im-3m) and Si (space group Fd-3m).", "Magnetism: no moments. No lower state with moments came from a search in r²SCAN, or from a start with high spins in B3LYP.", "r²SCAN had relaxed the crystal to 13.36 Å³ per atom.", "Band gap (B3LYP): none, so it is a metal."]}, "run_times": {"this_calculation": ["r²SCAN single point, 6 runs (3 atoms): from 3 s (864 k-points, spin-polarised, light settings) to 11 s (5,400 k-points) on 4 vCPUs, summing to 35 s.", "r²SCAN relaxation (3 atoms, 972 k-points, 6 steps): 5 s on 4 vCPUs (AMD EPYC 9R45).", "r²SCAN relaxation (3 atoms, 5,400 k-points, 6 steps): 6 s on 16 vCPUs (Intel Xeon).", "B3LYP single point, 3 runs (3 atoms, 512 k-points): from 12 min to 2.6 h (spin-polarised) on 16 vCPUs (Intel Xeon), summing to 3.2 h.", "B3LYP relaxation (3 atoms, 512 k-points, 5 steps): 13 min on 16 vCPUs (AMD EPYC).", "Together these used 54 vCPU-hours."]}}